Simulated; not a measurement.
{"formula": "K2Be5As4", "space_group": "Cmcm", "property": "relaxed structure and formation energy", "method": {"name": "r²SCAN", "program": "dft", "known_error": "On compounds other than oxides and halides in our tests, it missed measured formation enthalpies by 0.06 eV per atom and volumes by 1.6% on average. Its competing phases and elements may have used any of our builds. Put on one zero, their energies agreed within 0.13 meV per atom in nine of ten, but about one magnetic run in fifty ended in another state."}, "notes": ["A learned potential took the relaxation's first steps, and DFT finished it. No distortion of lower symmetry was looked for, except any that an order of spins or orbitals brings, so the crystal may be unstable against one.", "The hull is built from a list of measured and predicted phases of these elements, in the same method. Most of those were relaxed by a learned potential and then loosely by DFT, which in a few left the potential's cell as it was.", "A label such as Be1 counts that element's sites, in the structure's order.", "The formation energy is relative to bcc K, hcp Be and black As (not its usual form).", "Our list of phases has no other structure of this formula, so none was compared.", "The gap in r²SCAN is typically 20 to 30% too narrow, by our tests."], "values": {"formation_energy_eV_per_atom": -0.37, "energy_above_hull_meV_per_atom": 42, "cohesive_energy_eV_per_atom": 3.3, "band_gap_eV": 1.56, "gap_is_direct": false, "least_direct_gap_eV": 1.83, "density_g_per_cm3": 3.78, "volume_Å3_per_atom": 16.89, "magnetic_order": "none", "dimensions_of_bonding": 3, "is_polar": false, "nearest_neighbours_Å": {"Be–As": 2.3, "K–Be": 3.17}, "neighbours": {"K": "8 Be at 3.17 to 3.60 Å, 8 As at 3.17 to 3.46 Å and 2 K at 3.27 Å [KAs₈ square antiprism]", "Be1": "4 As (2 at 2.30 and 2 at 2.41 Å) [BeAs₄, with angles of 86, 94 and 120°]", "Be2": "4 As (1 at 2.33, 2 at 2.35 and 1 at 2.38 Å), 5 Be at 2.63 to 3.12 Å and 4 K (2 at 3.35 and 2 at 3.51 Å) [BeAs₄ tetrahedron, angles 92 to 123°]", "Be3": "4 As (2 at 2.32, 1 at 2.37 and 1 at 2.38 Å), 4 Be (2 at 2.63 and 2 at 2.90 Å) and 2 K at 3.17 Å [BeAs₄ tetrahedron, angles 90 to 118°]", "As1": "5 Be at 2.32 to 2.41 Å and 4 K (2 at 3.17 and 2 at 3.46 Å)", "As2": "5 Be at 2.30 to 2.38 Å and 4 K (2 at 3.18 and 2 at 3.43 Å)"}, "lowest_mixture_of_other_formulas": [{"formula": "KBe4As3", "space_group": "P4/mmm", "share_of_atoms": 0.727, "formation_energy_eV_per_atom": -0.357, "structure_is_from": "Alexandria"}, {"formula": "KBeAs", "space_group": "Pnma", "share_of_atoms": 0.273, "formation_energy_eV_per_atom": -0.559, "structure_is_from": "OQMD"}], "energy_above_that_mixture_meV_per_atom": 42}, "structure": {"cell": {"a": 10.719, "b": 6.43, "c": 10.782}, "sites": [["K", "8e", 0.2229, 0, 0], ["Be", "4c", 0, 0.0056, 0.25], ["Be", "8f", 0, 0.3516, 0.6142], ["Be", "8g", 0.1354, 0.3952, 0.25], ["As", "8f", 0, 0.2793, 0.0975], ["As", "8g", 0.1578, 0.7623, 0.25]], "relaxed_in": "r²SCAN", "before_relaxation": {"source": "a guess, made by putting other elements into another crystal's structure, and relaxing or resizing it with learned potentials", "space_group": "Cmcm", "cell": {"a": 10.707, "b": 6.416, "c": 10.747}, "sites": [["K", "8e", 0.2228, 0, 0], ["Be", "4c", 0, 0.011, 0.25], ["Be", "8f", 0, 0.3506, 0.6158], ["Be", "8g", 0.1358, 0.4, 0.25], ["As", "8f", 0, 0.2818, 0.0974], ["As", "8g", 0.1578, 0.7656, 0.25]]}}, "notes_on_the_results": {"notes": ["Through their 4 As, Be1 and Be3 each share edges with 4 Be, and corners with 8 Be (Be–As–Be 116 to 145°). Through its 4 As, Be2 shares edges with 5 Be, and corners with 6 Be (Be–As–Be 129 to 145°). That count leaves out K.", "The relaxed crystal is itself among the listed phases, one built by analogy with a form of K₂Zn₅As₄.", "No moments survive from a start with parallel spins.", "The band gap is indirect, from a point near k = (0.33, 0, 0) to the zone-boundary point k = (1, 0, 0). The least direct gap lies at the zone-boundary point k = (1, 0, 0). Here k is in the reciprocal axes of the conventional cell."]}, "run_times": {"relaxation_and_ground_state": ["The learned potential PET-MAD, first guess at the structure, which DFT may not use (22 atoms): 11 s on 4 vCPUs (AMD EPYC).", "r²SCAN single point, 2 runs (22 atoms): 36 s (32 k-points, spin-polarised) and 36 s (108 k-points) on 4 vCPUs (Intel Xeon).", "r²SCAN relaxation (22 atoms, 32 k-points, 5 steps): 5 s on 16 vCPUs (AMD EPYC).", "r²SCAN single point with band energies (22 atoms, 32 k-points, bands at 55 k-points): 17 s on 16 vCPUs (Intel Xeon).", "r²SCAN single point with band energies (22 atoms, 32 k-points, bands at 18 k-points): 25 s on 4 vCPUs (Intel Xeon).", "Together these used 13 vCPU-minutes."]}}